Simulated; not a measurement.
{"formula": "HoCu3Mn4O12", "space_group": "Im-3", "property": "relaxed structure and formation energy", "method": {"name": "r²SCAN+U (U = 3 eV on Cu and 1.7 eV on Mn)", "program": "our DFT code", "known_error": "On oxides, oxysalts and halides of mono- and divalent Cu in our tests, each left out of the fit of its elements' energies, it missed measured formation enthalpies by 0.02 eV per atom on average. Its competing phases and elements may have used one too. Put on one zero, their energies agreed within 0.13 meV per atom in nine of ten, but about one magnetic run in fifty ended in another state."}, "notes": ["A learned potential took the relaxation's first steps, and DFT finished it. No distortion of lower symmetry was looked for, except any that an order of spins or orbitals brings, so the crystal may be unstable against one.", "The hull is built from a list of measured and predicted phases of these elements, in the same method. Most of those were relaxed by a learned potential and then loosely by DFT, which in a few left the potential's cell as it was.", "The energies of the metals with a U, and of O₂, F₂ and Cl₂, each have a shift that is fitted to measured formation enthalpies.", "The states at the Fermi level are averaged over about 0.1 eV.", "Our list of phases has no other structure of this formula, so none was compared.", "Ho is calculated as trivalent, with its 4f electrons held in the core, so their moment and levels are left out. Its PAW file is pslibrary's, regenerated with an added f projector that was set by agreement with VASP.", "Holding 4f in the core leaves false steps in formation energy from one lanthanide to the next. In our tests against measurement, and relative to La₂O₃, the sesquioxides in plain r²SCAN are bound too weakly by 0.4 eV for each Pr, 0.25 for Nd and 0.1 for Sm, and too strongly by up to 0.1 for Tb to Er and 0.2 for Tm. Gd's and Lu's, with 4f in the valence, are 0.15 and 0.2 too weak on that scale. The steps are smaller in alloys. The energy above the hull mostly cancels these steps. A frozen 4f shell overstates the lanthanides' contraction.", "r²SCAN+U can choose the wrong magnetic order, or give one to a crystal that really has none."], "caution": "Some of these results are doubtful; see the notes after them.", "values": {"formation_energy_eV_per_atom": -1.867, "energy_above_hull_meV_per_atom": 6, "band_gap_eV": 0.0, "states_at_fermi_level_per_eV_per_atom": 0.14, "unenhanced_sommerfeld_coefficient_mJ_per_K2_per_mol_of_atoms": 0.34, "density_g_per_cm3": 6.69, "volume_Å3_per_atom": 9.53, "magnetic_order_without_4f_moments": "ferrimagnetic", "kind_of_order_is_decided_in_this_method": true, "net_moment_without_4f_moments_μB_per_formula_unit": 10.0, "dimensions_of_bonding": 3, "is_polar": false, "nearest_neighbours_Å": {"Mn–O": 1.92, "Cu–O": 1.96, "Ho–O": 2.51}, "neighbours": {"Ho": "12 O at 2.51 Å [HoO₁₂ icosahedron]", "Cu": "8 O (4 at 1.96 and 4 at 2.76 Å) [CuO₄ square, angles 82 to 98°; 4 more O at 3.18 Å]", "Mn": "6 O at 1.92 Å [MnO₆ octahedron]", "O": "2 Mn at 1.92 Å, 2 Cu at 1.96 and 2.76 Å and 1 Ho at 2.51 Å"}, "shortest_distances_of_other_pairs_Å": {"Ho–Mn": 3.14, "Cu–Mn": 3.14, "Ho–Cu": 3.63, "Cu–Cu": 3.63, "Mn–Mn": 3.63}, "lowest_mixture_of_other_formulas": [{"formula": "HoMn2O5", "space_group": "Pbam", "share_of_atoms": 0.4, "formation_energy_eV_per_atom": -2.697, "structure_is_from": "the Materials Project"}, {"formula": "CuO", "space_group": "C2/c", "share_of_atoms": 0.3, "formation_energy_eV_per_atom": -0.813, "structure_is_from": "the Materials Project"}, {"formula": "MnO2", "space_group": "P4_2/mnm", "share_of_atoms": 0.3, "formation_energy_eV_per_atom": -1.836, "structure_is_from": "the Materials Project"}], "energy_above_that_mixture_meV_per_atom": 6}, "structure": {"cell": {"a": 7.251}, "sites": [["Ho", "2a", 0, 0, 0], ["Cu", "6b", 0, 0.5, 0.5], ["Mn", "8c", 0.25, 0.25, 0.25], ["O", "24g", 0, 0.1777, 0.2967]], "relaxed_in": "r²SCAN+U (U = 3 eV on Cu and 1.7 eV on Mn)", "before_relaxation": {"source": "a calculated one from the Materials Project", "space_group": "Im-3", "cell": {"a": 7.423}, "sites": [["Ho", "2a", 0, 0, 0], ["Cu", "6b", 0, 0.5, 0.5], ["Mn", "8c", 0.25, 0.25, 0.25], ["O", "24g", 0, 0.1691, 0.3013]]}}, "notes_on_the_results": {"notes": ["Through its 12 O, Ho shares faces with 8 Mn, edges with 6 Cu, and corners with 12 Cu. Through its 8 O, Cu shares edges with 2 Ho, 4 Cu and 8 Mn, and corners with 4 Ho. Through its 6 O, Mn shares faces with 2 Ho, edges with 6 Cu, and corners with 6 Mn (Mn–O–Mn 142°).", "The formation energy is relative to hcp Ho (taken without spin, though weak 5d moments would lower that metal by about 20 meV per atom in r²SCAN with 4f frozen), Cu's fitted energy, Mn's fitted energy and O₂'s fitted energy.", "The relaxed crystal is itself among the listed phases, one from the Materials Project, and the Materials Project or the COD lists a sample in its space group.", "Occupations of the d shells' natural orbitals, out of 1 for each spin, with U = 3 eV on Cu and 1.7 eV on Mn: Cu, majority 1.00 × 3, 0.99 × 2 and minority 1.00, 0.99 × 2, 0.98, 0.37; Mn, majority 0.99 × 3, 0.56 × 2 and minority 0.27 × 2, 0.13, 0.11 × 2.", "The electrons with a U may settle in several states, and this is the lowest that a search found in this cell.", "Its Fermi level lies about 0.6 eV above a gap of about 0.4 eV, with 1 electron between them for every 20 atoms.", "The crystal comes out as a metal with its U, which suits insulators: a U favours moments, and an order of charges or orbitals that would open a gap can be missed."]}, "run_times": {"relaxation_and_ground_state": ["The learned potential PET-OMat, first guess at the structure, which DFT may not use (20 atoms): 7 s on 4 vCPUs (AMD EPYC).", "Our DFT code, r²SCAN+U single point, 15 runs (20 atoms): from 8 s (3×3×3 k-mesh, spin-polarised, light settings) to 35 s (4×4×4 k-mesh, spin-polarised) on 4 vCPUs (AMD EPYC), summing to 5.2 min.", "Our DFT code, r²SCAN+U single point, 14 runs (spin-polarised): from 13 s (20 atoms, 6×6×6 k-mesh, light settings) to 73 s (40 atoms, 108 k-points, light settings) on 16 vCPUs (AMD EPYC), summing to 7.7 min.", "Our DFT code, r²SCAN+U search for the lowest filling of the orbitals, 2 runs (20 atoms, 3×3×3 k-mesh, spin-polarised, light settings): 13 to 32 s each on 4 vCPUs (AMD EPYC).", "Our DFT code, r²SCAN+U relaxation, 2 runs (20 atoms, 6×6×6 k-mesh, spin-polarised, 5 steps): 17 to 32 s each on 16 vCPUs (AMD EPYC).", "Our DFT code, r²SCAN+U single point with band energies, 3 runs (20 atoms, 8×8×8 k-mesh, spin-polarised): from 15 s (bands at 14 k-points) to 23 s (bands at 90 k-points) on 16 vCPUs (AMD EPYC), summing to 55 s.", "Together these used 2.9 vCPU-hours."]}}